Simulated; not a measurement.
{"formula": "LiScS2", "space_group": "R-3m", "property": "Seebeck coefficient against doping and temperature", "of": {"carriers": "holes"}, "method": {"name": "Boltzmann equation at a constant relaxation time, on r²SCAN's bands with spin–orbit coupling", "program": "The DFT code and BoltzTraP2 26.3.1", "known_error": "In our only tests with gaps over 1 eV in r²SCAN, on three oxides and TiCoSb, whose gaps reach 2.2 eV, it fell short of all 14 measured coefficients, typically by a third."}, "notes": ["BoltzTraP2 interpolated the bands from 325 k-points that symmetry leaves distinct, and misses further points near the edges by about 1 meV.", "Each mass is that of one parabolic band with as many holes and the same conductivity or Seebeck coefficient.", "The values without an axis are for grains of all orientations side by side.", "While one sign of carrier conducts, the coefficient depends on how the relaxation time changes with energy, and not on its length. The second set of values has scattering in proportion to the density of states, which in doped crystals missed measurements by more, nearly always falling short, and sometimes had the wrong sign.", "Doping only moves the Fermi level in the static crystal's bands, which is crude at 10²¹ per cm³. Phonon drag and polarons are left out, and whether the crystal can be so doped or so heated isn't calculated.", "The remaining notes are on the crystal's structure and ground state.", "The gap in r²SCAN is typically 20 to 30% too narrow, by our tests."], "caution": "Some of these results are doubtful; see the notes after them.", "structure": {"cell": {"a": 3.691, "c": 18.228}, "sites": [["Li", "3a", 0, 0, 0], ["Sc", "3b", 0, 0, 0.5], ["S", "6c", 0, 0, 0.2466]], "relaxed_in": "r²SCAN", "starting_structure": "a calculated one from the Materials Project"}, "values": {"net_doping_per_cm3": [1e+18, 1e+19, 1e+20, 1e+21], "seebeck_coefficient_microvolt_per_K": {"300 K": [575, 381, 212, 75], "600 K": [695, 498, 304, 127], "900 K": [746, 548, 351, 162]}, "seebeck_coefficient_with_scattering_by_density_of_states_microvolt_per_K": {"300 K": [447, 256, 114, 57], "600 K": [604, 408, 228, 99], "900 K": [682, 484, 293, 129]}, "seebeck_coefficient_by_axis_microvolt_per_K": {"a": {"300 K": [559, 365, 201, 80], "600 K": [694, 496, 304, 132], "900 K": [749, 551, 355, 167]}, "c": {"300 K": [641, 443, 244, 63], "600 K": [701, 502, 303, 112], "900 K": [737, 539, 340, 147]}}, "conductivity_over_relaxation_time_1e18_per_ohm_m_s": {"300 K": [0.03, 0.29, 2.8, 28], "600 K": [0.028, 0.28, 2.8, 28], "900 K": [0.027, 0.27, 2.7, 27]}, "conductivity_over_relaxation_time_by_axis_1e18_per_ohm_m_s": {"a": {"300 K": [0.036, 0.35, 3.1, 31], "600 K": [0.031, 0.31, 3.1, 31], "900 K": [0.031, 0.31, 3.1, 31]}, "c": {"300 K": [0.018, 0.18, 2.1, 23], "600 K": [0.021, 0.21, 2.2, 21], "900 K": [0.021, 0.21, 2.1, 20]}}, "undoped_seebeck_coefficient_microvolt_per_K": {"900 K": -214}, "undoped_seebeck_coefficient_with_scattering_by_density_of_states_microvolt_per_K": {"900 K": -404}, "undoped_seebeck_coefficient_by_axis_microvolt_per_K": {"a": {"900 K": -226}, "c": {"900 K": -177}}, "undoped_conductivity_over_relaxation_time_1e18_per_ohm_m_s": {"900 K": 0.00015}, "undoped_conductivity_over_relaxation_time_by_axis_1e18_per_ohm_m_s": {"a": {"900 K": 0.00017}, "c": {"900 K": 0.00011}}, "undoped_carriers_of_each_sign_per_cm3": {"900 K": 2300000000000000.0}, "fermi_level_below_the_valence_band_top_eV": {"300 K": [-0.09, -0.03, 0.04, 0.17], "600 K": [-0.26, -0.14, -0.02, 0.16], "900 K": [-0.46, -0.28, -0.09, 0.13]}, "conductivity_mass_in_electron_masses": {"300 K": [0.95, 0.96, 1.0, 1.0], "600 K": [1.0, 1.0, 1.0, 1.0], "900 K": [1.0, 1.0, 1.0, 1.0]}, "seebeck_mass_in_electron_masses": {"300 K": [1.9, 1.9, 2.3, 2.6], "600 K": [2.4, 2.4, 2.4, 2.4], "900 K": [2.4, 2.4, 2.4, 2.3]}, "highest_power_factor_over_relaxation_time_1e10_W_per_m_K2_s": {"300 K": 17, "600 K": 45, "900 K": 71}, "doping_at_that_power_factor_per_cm3": {"300 K": 5e+20, "600 K": 8e+20, "900 K": 1e+21}, "seebeck_coefficient_at_that_power_factor_microvolt_per_K": {"300 K": 113, "600 K": 143, "900 K": 162}, "gap_of_these_bands_eV": 1.84}, "ground_state": {"method": "r²SCAN", "program": "dft", "energy_above_hull_meV_per_atom": 0, "magnetic_order": "none"}, "notes_on_the_results": {"notes": ["The bands have a gap of 1.84 eV, against a gap of 1.87 eV without spin–orbit coupling.", "Within 0.3 eV of their top, the valence bands have maxima at Γ (one valley), at Γ (one valley, 0.04 eV lower) and at Γ (one valley, 0.14 eV lower).", "The undoped values hang on the gap, and the coefficient above all on the assumption that electrons and holes have the same relaxation time. At 900 K they hold only for a perfect crystal, since a real one's defects can outnumber so few carriers. At 900 K the coefficient can be tens of μV/K off, since the sums count no state over 18 kT from the Fermi level. At 300 and 600 K the gap is too wide for the sums to give them.", "The highest power factor is sought among the dopings of 10¹⁷ to 10²¹ per cm³ that give the coefficient the carriers' own sign, and leave the Fermi level within 0.5 eV of the gap. At 900 K it is still rising at one of those limits."]}, "run_times": {"this_property": ["r²SCAN+SOC single point with band energies (4 atoms, 108 k-points, bands at 58 k-points): 18 s on 4 vCPUs (Intel Xeon).", "r²SCAN+SOC single point with band energies, 2 runs (4 atoms, 108 k-points): 5 s (bands at 160 k-points) and 6 s (bands at 147 k-points) on 16 vCPUs (AMD EPYC).", "BoltzTraP2, band interpolation and Boltzmann transport (4 atoms, 5 bands, 325 irreducible k-points): 6 s on 4 vCPUs (AMD EPYC).", "BoltzTraP2, band interpolation and search for valleys (4 atoms, 5 bands, 325 irreducible k-points): 4 s on 4 vCPUs (AMD EPYC).", "Together these used 4.8 vCPU-minutes."]}}